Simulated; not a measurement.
{"formula": "Pr3CBr5", "space_group": "P-1", "property": "vacancy", "of": {"defect": "Pr vacancy", "site": ["Pr", "2i", 0.1121, 0.5416, 0.2637], "charge": 0}, "method": {"name": "r²SCAN+rVV10 supercell, relaxed in a fixed cell", "program": "our DFT code", "known_error": "In 25 pure metals the vacancy's energy was 0.3 eV from the measured one on average and up to 1.1 eV off, and five vacancies other than O's in compounds with a gap were 0.2 to 1.1 eV too low; no alloy or metallic compound was checked, and of magnetic compounds only two oxides, whose O vacancies were 0.3 and 0.9 eV too high."}, "notes": ["It is in a supercell of 72 atoms that repeats every 12.6 Å.", "The 4f electrons of Pr are held in the core, so a vacancy's electrons or holes can't change their number here. If they do in the real crystal, the vacancy takes less energy.", "In the compound the chemical potential of Pr is at most its element's, and wherever it is lower, the vacancy costs less by as much.", "This functional tends to spread holes that may really be localised, with a distortion and a deep level, and no starting structure was made to localise a single one.", "Only the neutral defect was calculated, though in a crystal with a gap a charged one may cost less.", "An element's sites are numbered in the order in which the structure lists them.", "The remaining notes are on the crystal's structure and ground state.", "Pr is calculated as trivalent, with its 4f electrons held in the core, so their moment and levels are left out. Its PAW file is pslibrary's, regenerated with an added f projector that was set by agreement with VASP."], "caution": "The crystal's structure or ground state is in some doubt; see the notes after the results.", "structure": {"cell": {"a": 7.6, "b": 9.065, "c": 9.129, "alpha": 108.37, "beta": 97.8, "gamma": 106.31}, "sites": [["Pr", "2i", 0.0243, 0.2129, 0.4151], ["Pr", "2i", 0.1121, 0.5416, 0.2637], ["Pr", "2i", 0.4003, 0.6598, 0.7061], ["C", "2i", 0.0932, 0.5347, 0.5464], ["Br", "2i", 0.0963, 0.8746, 0.3184], ["Br", "2i", 0.1668, 0.2202, 0.1296], ["Br", "2i", 0.2639, 0.5858, 0.9709], ["Br", "2i", 0.3623, 0.9829, 0.7865], ["Br", "2i", 0.4534, 0.3156, 0.5879]], "relaxed_in": "r²SCAN+rVV10", "starting_structure": "a calculated one from the Materials Project"}, "values": {"formation_energy_with_its_atom_put_in_its_element_eV": 2.07, "the_same_with_no_atom_moved_eV": 2.92, "element_as": "double hcp Pr (space group P6_3/mmc)", "change_of_net_moment_without_4f_moments_muB": null}, "ground_state": {"method": "r²SCAN+rVV10", "program": "our DFT code", "energy_above_hull_meV_per_atom": 0, "magnetic_order_without_4f_moments": "none"}, "notes_on_the_results": {"notes": ["Of the sites that DFT relaxed, the cheapest is Pr2.", "Relaxing moves the nearest atoms: 2 C by 0.17 Å outwards on average; 4 Br by between 0.03 Å inwards and 0.11 Å outwards.", "It has no moment in this cell, where both spins share an odd number of electrons equally, though a lone vacancy would have at least one unpaired. A state with 1.0 μB lies 0.03 eV lower in this cell. It was set aside, since it lies higher once each has its estimated correction for band filling. That estimate is rough for such a vacancy, so its moment is unsure. The crystal's gap in r²SCAN+rVV10 is 0.56 eV, and the vacancy leaves 1.0 holes in the valence band or near it. Electrons or holes crowd the band of so small a cell, and an estimate of that, 0.14 eV, has been taken off the energy. Even so, the vacancy's energy can lie 0.5 eV from a lone one's.", "A learned potential (PET-OMat) gave DFT its first guesses, and found no other low minimum by pushing the atoms around this vacancy. From the undistorted crystal, DFT reached the same energy. 16 further starting structures for DFT, on two of the sites, had a new bond between two of the vacancy's anions, or one anion moved into the empty site. Those gave no clearly lower form. Also relaxed: Pr1 from a pushed guess, 0.27 eV higher (its largest move is Br's 1.07 Å and its shortest new contact is Br–Pr at 3.20 Å); Pr1 from its first guess, 0.31 eV higher (its largest move is Pr's 0.41 Å). A further site was relaxed only with that potential, which puts Pr3 higher, though it can misrank them.", "The remaining notes are on the crystal's structure and ground state.", "Learned potentials relaxed some other structures of this formula and put them higher, and DFT didn't calculate them, so one may still be lower.", "At its size, the gap in r²SCAN+rVV10 is typically 20 to 40% too narrow, by our tests, and can be under half the real one."]}, "run_times": {"this_property": ["The learned potential PET-OMat, relaxations of a supercell with a vacancy (71 atoms, 3 defect positions): 75 s on 16 vCPUs (AMD EPYC).", "Our DFT code, r²SCAN+rVV10 relaxation in a fixed cell, 43 runs (8 k-points): from 67 s (71 atoms, 5 steps) to 3.3 min (71 atoms, spin-polarised, 4 steps) on 16 vCPUs, summing to 87 min.", "Our DFT code, r²SCAN+rVV10 single point, 47 runs: from 12 s (18 atoms, 32 k-points) to 2.6 min (71 atoms, 8 k-points, spin-polarised) on 16 vCPUs, summing to 72 min.", "Together these used 43 vCPU-hours.", "Its runs, timed or not, include those on the perfect crystal, but not any shared ones behind its element's energy."]}}